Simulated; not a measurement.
{"formula": "Ba4Ta2O9", "space_group": "C2/c", "property": "band gap under pressure", "method": {"name": "r²SCAN, from cells of slightly less and more volume with the shape and atoms relaxed, at 0 K", "program": "dft", "known_error": "In our tests of r²SCAN on nine mostly stiff crystals without moments, the gap's dE/d ln V was on average 1.0 eV from the measured one and its dE/dP 7 meV per GPa, though a soft crystal's error per GPa can be many times that."}, "notes": ["The slopes leave out spin–orbit coupling, which can change them.", "The remaining notes are on the crystal's structure and ground state.", "In a wide-gap oxide of Ti, V, Nb, Ta, Mo or W, the gap in r²SCAN is typically 0 to 15% below the measured edge of absorption, by our tests."], "caution": "Some of these results are doubtful; see the notes after them.", "values": {"gap_slope_with_pressure_meV_per_GPa": null, "gap_slope_with_log_volume_eV": null, "least_direct_gap_slope_with_log_volume_eV": null, "hydrostatic_bulk_modulus_GPa": null}, "structure": {"cell": {"a": 10.234, "b": 6.029, "c": 16.172, "beta": 90.5}, "sites": [["Ba", "4a", 0, 0, 0], ["Ba", "4e", 0, 0.0138, 0.25], ["Ba", "8f", 0.165, 0.4863, 0.6138], ["Ta", "8f", 0.1683, 0.4869, 0.831], ["O", "4e", 0, 0.4771, 0.25], ["O", "8f", 0.0696, 0.2538, 0.8806], ["O", "8f", 0.1138, 0.2891, 0.4042], ["O", "8f", 0.173, 0.0784, 0.1131], ["O", "8f", 0.2409, 0.2211, 0.7435]], "relaxed_in": "r²SCAN", "starting_structure": "a calculated one from the Alexandria database"}, "ground_state": {"method": "r²SCAN", "program": "dft", "energy_above_hull_meV_per_atom": 20, "band_gap_eV": 3.98, "band_gap_with_spin_orbit_eV": 3.95, "magnetic_order": "none"}, "notes_on_the_results": {"notes": ["Under pressure the structure rearranges, with atoms moving by up to 0.19 Å, so the numbers that follow may be far off, and don't count as results. With 2% less and more volume (steps of 0.02 in ln V), and the shape and atoms relaxed, the pressure changes by +0.89 and −1.14 GPa, which is a bulk modulus of 50.7 GPa. Each 1% of volume changes a by 0.28%, b by −0.14% and c by 0.87%, and the angles too. The r²SCAN gap changes by −21 meV when squeezed and by −4 meV when stretched. Those make no single slope. The squeezed side alone gives a dE/d ln V of 1.05 eV and the stretched side −0.20, and neither counts as a result. The least direct gap changes by −18 meV when squeezed and by −67 meV when stretched. Those make no single slope. The squeezed side alone gives a dE/d ln V of 0.90 eV and the stretched side −3.35, and neither counts as a result.", "Its elastic constants didn't settle whether the structure is mechanically stable, and these results are for it with its symmetry kept.", "The remaining notes are on the crystal's structure and ground state.", "The crystal lies 20 meV per atom above another structure of this formula, one from the Materials Project in space group P6_3/m."]}, "run_times": {"this_property": ["r²SCAN relaxation in a fixed cell, 9 runs (30 atoms, 98 k-points): from 32 s (4 steps) to 57 s (6 steps) on 16 vCPUs (AMD EPYC), summing to 7.1 min.", "r²SCAN single point with band energies, 3 runs (30 atoms, 24 k-points, bands at 39 k-points): 15 to 18 s each on 16 vCPUs (AMD EPYC), summing to 51 s.", "Together these used 2.1 vCPU-hours."]}}